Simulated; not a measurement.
{"film": "amorphous Al–Sn–Zn oxide (Al:Sn:Zn = 1:2:4)", "defect": "one H in an oxygen vacancy", "series": "Single H atoms in oxygen vacancies in amorphous Al–Sn–Zn oxide (Al:Sn:Zn = 1:2:4), from site to site", "method": "Plane-wave PAW DFT in our DFT code, at the one k-point (¼, ¼, ¼) and at the film's own fixed lattice. r²SCAN found the structures, with the middle of a smooth cutoff at 330 eV in the searches and then at 540 eV. HSE06, DD-PBE0 and HISS are single points at those structures, at 510 eV. DD-PBE0 has 1/ε∞ = 0.287 of exact exchange, by the film's calculated ε∞, and HISS is a double range-separated hybrid. An even number of electrons was relaxed without spin, and then tested for a lower magnetic state in r²SCAN, but in the hybrids only at saddles with a narrow gap. \"HSE06, relaxed\" is no single point, but has each structure converged again in HSE06. At each charge DFT relaxed starting structures about the site, and for a full shell that stayed there a learned potential proposed more. The lowest form at the site was taken, which needn't be the lowest in the cell. Where hops were searched, it then settled, step by step, into any lower minimum that it reaches with its electrons kept, either over less than 0.2 eV or, if that minimum is no hop away, by a way no higher than its lowest hop. Values are for the settled form unless they say otherwise. Only forms with the H on metal were searched, and a hydroxyl beside trapped electrons may lie lower, as one did by 1.1 eV in r²SCAN in a cell of amorphous SnO₂. Further electrons count as the defect's if a metal within 4.2 Å of the H has a good share of them, so their trap may be a new bond beside it. Some starts at −1 moved metals, an O or the H by 1 to 3 Å to make room for one, and how fast such a form arises is unknown. The learned potential followed up only the first round of those starts, and only where that gave a new or lower form. A formation energy has the Fermi level at the conduction edge, counts O from ½O₂ and H from ½H₂ at rest, and has Kumagai and Oba's correction for a charge's images. A level (q/q′) is the Fermi level at which those charges tie. Levels are counted from the same method's conduction edge in the perfect cell, with its atoms at rest, so a negative one is in the gap and a positive one in the band. That edge is at Γ, from a 2×2×2 mesh. Electrons that spread over more than a quarter of the atoms are the band's, and give no value. Atoms' shares and charges, lengths and harmonic wavenumbers are r²SCAN's. A free energy adds the ideal gas and three modes for each atom that comes or goes, and no other change in the film's vibrations or edges. To see whether the glass itself had relaxed, each full shell's form was undone, with any missing O put back in the best of up to 25 holes. A form one hop away wasn't, and may include such a gain. It's the end of one of the lowest few hops, and others may end lower. A metal counts as bonded to O and to H within 2.35 and 2.2 Å for Al, 2.6 and 2.35 Å for Sn and 2.5 and 2.25 Å for Zn. A bond to O is broken or made if it passes that by 0.15 Å on both sides. Coordinates are in Å from the O, the vacant site, the H or the middle of two H.", "film's_making": "The film is modelled by 6 cubic and periodic cells of 165 atoms, with no surface and no hydrogen of their own. They're fully oxidised (Al at +3, Sn at +4, Zn at +2), so no cation dopes them, and they have no carriers. A learned potential cooled each from a melt, at 30 K/ps from 1,900 to 700 K, at no pressure. Its cations began mixed at random, and cells so small can't show whether they would separate. r²SCAN relaxed the cells to zero pressure, though a cube keeps a shear stress, mostly of 1 to 2 GPa, and aged them: it put a vacancy (neutral, and +2) or a proton at each O, or a hydride beside each metal atom, relaxed, undid that and relaxed again, and kept forms that were over 0.04 eV lower with no O–O or metal–metal bond. A wider search can still find lower ones. A sputtered or ALD film isn't made so, and its structure may differ.", "known_errors": "A random sample of defects was repeated, across some tens of amorphous oxides of In or Sn with various other cations. At the same structures, 34 r²SCAN levels differed in VASP by 0.03 eV, and 70 formation energies by 0.05 (root mean squares; 2 and 4% of the gap). From each method's conduction edge, 136 levels lay on average 0.53 eV higher in r²SCAN than in the RPA with G₀W₀'s edge, and 0.38 higher in HSE06 (20 and 14% of G₀W₀'s gap). DD-PBE0's and HISS's differed from the RPA's by 2 and 4% of it (root mean squares), though their gaps are 19 and 23% wider. None of those was a one-electron level, or that of a hydroxyl's own search. The following tests are of the same methods in amorphous In–Ga–Zn oxides, and not in this film. At 34 sites r²SCAN's search was repeated with twice the effort and another seed. Of their 60 forms, 49 kept their energy within 0.05 eV. Seven came out lower, by up to 0.4 eV (about 30% of r²SCAN's gap), and four higher, by up to 0.75. Forms in five compositions were relaxed again in cells eight times as large, in r²SCAN at the lower cutoff and with no new search. Some bare vacancies then gave their electrons to the band, and fell by 0.4 to 1.5 eV (30% of r²SCAN's gap or more), so the small cell can hold forms that a film wouldn't. They were all three neutral ones whose filled level lay within 0.3 eV of the conduction edge, three of 13 from there to 0.7, and seven of nine at +1 within 0.6, but none of 13 deeper forms. With electrons kept at the defect, 39 levels moved by 0.05 eV (root mean square; 4% of that gap), and 81 formation energies by 0.06, but 20 others, in which more than five atoms move over 0.5 Å, by 0.18 (15%). Those tests were made before starts that rearrange the film were added at −1. With about twice the starts, that form's energy then stayed within 0.05 eV at 11 of 16 sites, fell at two, by up to 0.7 eV (about half of r²SCAN's gap), and rose at three, by up to 0.5. In cells eight times as large, 20 forms with two electrons trapped beside one H were relaxed again too. Five of the nine whose filled level lay over r²SCAN's conduction edge or within 0.3 eV of it gave them to the band, but none of 11 deeper ones. With their electrons kept, their levels moved by 0.05 eV (root mean square; 3% of r²SCAN's gap).", "lab_check": "Nothing that this method gives for defects in this film has been checked against measurements. Against six measured amorphous oxides with Sn or Mg, HSE06's gaps were on average 31% too narrow, and HISS's and DD-PBE0's 12 and 15% off (root mean squares). What follows is of the same method in oxides of In, Ga and Zn alone. We found no measured thermodynamic level or formation energy of this defect in an amorphous film, so those and their trends with composition are unchecked. In crystalline ZnO, r²SCAN makes H on an O site a shallow donor, as is observed. Five of hydrogen's harmonic wavenumbers in crystalline ZnO and In₂O₃ were 5.3% from measured ones in r²SCAN (root mean square, with the stretches' anharmonicity taken out), which just misses our bar of 5%. This defect's two were 8% low and 5% high. HSE06's gap of amorphous InGaZnO₄ is 21% under measured ones, and DD-PBE0's and HISS's are 8 to 9% over.", "cell": {"atoms": "Al10 Sn20 Zn40 O95", "side_Å": 12.59, "film's_density_g/cm³": 5.56}, "site": "cell 4, site 122 (SnZn2), an O that was chosen at random, apart from its cell's others", "that_O_in_the_perfect_film": {"its_metals_(and_how_many_O_each_has)": "Zn at 1.94 Å (5 O), Zn at 1.96 Å (4 O), Sn at 2.01 Å (6 O)", "Bader_charge_e": -1.31, "electron's_potential_energy_over_the_mean_at_O_eV": 0.69, "atoms_within_3.5_Å_xyz": "O 0.00 0.00 0.00; Zn -0.07 1.47 1.25; Zn 1.96 -0.07 0.17; Sn -1.78 -0.94 0.00; O -2.14 0.19 -1.68; Zn -0.48 0.89 -2.55; Zn 0.43 -1.45 2.31; O 2.01 1.69 1.17; O -2.53 0.33 1.41; O -1.21 -2.24 1.49; O 0.37 -0.98 -2.78; O -0.37 0.19 2.94; O 2.10 -1.75 1.37; O 2.73 0.32 -1.64; O -1.56 -2.58 -1.34; O -0.16 3.30 0.18"}, "cell's_gap_eV": {"r²SCAN": 1.6, "HSE06": 2.72, "DD-PBE0": 3.79, "HISS": 3.67, "HSE06, relaxed": 2.78}, "calculated_static_permittivity_in_the_correction": 12.4, "charges": [{"charge": "+1", "starting_structures": "23", "hydrogen_is": "H on metal", "hydrogen": [{"nearest_O_Å": 2.64, "its_metals": "Zn at 1.78 Å (4 O), Sn at 1.93 Å (5 O)", "Bader_charge_e": -0.48}], "from_the_chosen_site_Å": 0.19, "film's_change": {"furthest_move": "Zn by 0.47 Å", "bonds_made": "1 Zn–O"}, "atoms_within_3.5_Å_xyz": "H 0.00 0.00 0.00; Zn 0.11 1.41 1.08; Sn -1.69 -0.93 -0.12; Zn 2.53 -0.03 0.17; O -1.94 0.23 -1.78; Zn 0.60 -1.45 2.25; O -0.24 0.23 2.74; O -2.44 0.34 1.27; O -1.03 -2.21 1.33; O 2.12 1.66 1.05; O 0.50 -0.94 -2.81; Zn -0.39 0.93 -2.86; O 2.23 -1.70 1.23; O -0.05 3.20 0.01; O -1.43 -2.56 -1.47; O 2.88 0.36 -1.77", "H's_wavenumbers_cm⁻¹": [1262, 991, 742], "formation_energy_eV": {"r²SCAN": 2.98, "HSE06": 3.02, "DD-PBE0": 3.51, "HISS": 3.64, "HSE06, relaxed": 3.06}, "of_which_the_images'_correction_in_r²SCAN_eV": 0.12, "to_add_for_a_free_energy_eV": {"note": "Those two gases can't be in equilibrium together. In H₂, water sets a far lower potential for O, which wasn't calculated."}}, {"charge": "0", "starting_structures": "11, of which 1 trapped their charge elsewhere in the film and 6 gave electrons to the conduction band", "hydrogen_is": "H on metal", "hydrogen": [{"nearest_O_Å": 2.593, "its_metals": "Zn at 1.78 Å (4 O), Sn at 1.93 Å (5 O)", "Bader_charge_e": -0.48}], "trapped_electrons": {"of_the_highest_filled_level": "Sn with 4 O has 31% (and gains 0.61 e)"}, "from_the_chosen_site_Å": 0.25, "film's_change": {"furthest_move": "Sn by 1.57 Å", "move_over_0.5_Å": "1 Sn", "bonds_broken": "2 Sn–O and 1 Zn–O", "bonds_made": "1 Al–O, 1 Sn–O and 2 Zn–O"}, "trapped_electrons'_Kohn–Sham_level_eV": {"r²SCAN": -0.82, "HSE06": -1.53, "DD-PBE0": -2.51, "HISS": -2.22, "HSE06, relaxed": -1.53}, "formation_energy_eV": {"r²SCAN": 4.9, "HSE06": 4.81, "DD-PBE0": 4.9, "HISS": 5.28, "HSE06, relaxed": 4.81}}, {"charge": "−1", "starting_structures": "121, of which 68 gave electrons to the conduction band, 10 trapped their charge elsewhere in the film and 3 went to another place or bonding", "hydrogen_is": "H on metal", "hydrogen": [{"nearest_O_Å": 2.662, "its_metals": "Sn at 1.89 Å (5 O), Zn at 1.90 Å (4 O)", "Bader_charge_e": -0.48}], "trapped_electrons": {"of_the_highest_filled_level": "Sn with 4 O has 24% (and gains 1.01 e), Zn with 4 O has 10% (and gains 0.16 e)", "closest_of_those_metals": "Sn–Zn at 2.80 Å, against 3.03 in the perfect film"}, "from_the_chosen_site_Å": 0.22, "film's_change": {"furthest_move": "O by 2.48 Å", "move_over_0.5_Å": "9 O, 4 Zn, 1 Al and 1 Sn", "bonds_broken": "1 Al–O, 5 Sn–O and 11 Zn–O", "bonds_made": "1 Al–O, 3 Sn–O and 11 Zn–O"}, "atoms_within_3.5_Å_xyz": "H 0.00 0.00 0.00; Sn -1.65 -0.90 -0.18; Zn 0.10 1.51 1.15; Zn 2.50 -0.08 0.14; O -1.87 0.23 -1.88; Zn 0.57 -1.43 2.22; O -2.47 0.41 1.13; O -0.26 0.24 2.73; O -1.06 -2.17 1.33; O 2.04 1.56 1.08; O 2.22 -1.73 1.22; O 0.01 3.22 0.00; O -1.38 -2.55 -1.44; O 0.42 -0.89 -3.13; O 2.79 0.45 -1.84; Zn -0.52 0.95 -3.30", "H's_wavenumbers_cm⁻¹": [1307, 866, 731], "trapped_electrons'_Kohn–Sham_level_eV": {"r²SCAN": -1.21, "HSE06": -1.99, "DD-PBE0": -2.97, "HISS": -2.65, "HSE06, relaxed": -2.0}, "formation_energy_eV": {"r²SCAN": 4.24, "HSE06": 3.96, "DD-PBE0": 3.61, "HISS": 4.13, "HSE06, relaxed": 3.9}, "of_which_the_images'_correction_in_r²SCAN_eV": 0.04, "to_add_for_a_free_energy_eV": {"note": "Those two gases can't be in equilibrium together. In H₂, water sets a far lower potential for O, which wasn't calculated."}}], "level_(+1/−1)_from_the_conduction_edge_eV": {"r²SCAN": 0.63, "HSE06": 0.47, "DD-PBE0": 0.05, "HISS": 0.25, "HSE06, relaxed": 0.42}, "stable_charge_at_the_conduction_edge,_before_any_hop": {"r²SCAN": "+1", "HSE06": "+1", "DD-PBE0": "+1", "HISS": "+1", "HSE06, relaxed": "+1"}, "those_methods_agree_on_it": true, "notes": ["At charge 0, the program warns of unconfirmed_state in r²SCAN, HSE06 and DD-PBE0.", "At charge −1, a start whose charge was trapped further off, and so doesn't count as this defect's, lay 0.6 eV lower in the search.", "At charge −1, the film doesn't go back once the defect is undone, but in r²SCAN stays 1.86 eV over where it began."], "note_on_the_runs": "A run of rough relaxations has up to four, with the time of all and the steps of the longest.", "run_times": ["rough r²SCAN relaxations of a search, in our DFT code, 67 runs (165 atoms): 95 to 2,907 s each on 4 vCPUs (AMD EPYC, AMD EPYC 9755, Intel Xeon).", "relaxations with a learned potential, and not DFT, 2 runs (165 atoms): 5 to 13 s each on one shared H100.", "r²SCAN relaxation and single point, in our DFT code, 7 runs (165 atoms): 155 to 1,937 s each on 8 vCPUs (AMD EPYC, AMD EPYC 9755, Intel Xeon).", "single points in HSE06, DD-PBE0, HISS, with the search for lower states, in our DFT code, 6 runs (165 atoms): 40 to 161 s each on one H100.", "HSE06 relaxation and single point, in our DFT code, 6 runs (165 atoms): 22 to 70 s each on one H100.", "r²SCAN force constants by finite differences, in our DFT code, 3 runs (165 atoms): 165 to 311 s each on 8 vCPUs (AMD EPYC, Intel Xeon).", "the molecule O₂ in each method, in our DFT code (2 atoms): 88 s on one H200.", "the molecule H₂ in each method, in our DFT code (2 atoms): 43 s on one H200.", "single points in r²SCAN, HSE06, DD-PBE0, HISS, with the search for lower states, in our DFT code (165 atoms): 110 s on one H100.", "single points in HSE06, with the search for lower states, in our DFT code (165 atoms): 36 s on one H100."]}